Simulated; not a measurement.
{"formula": "BeGeAsP", "space_group": "I2_12_12_1", "property": "band gap", "method": {"name": "HSE06, without phonons or spin–orbit coupling, but for the values that name the coupling", "program": "dft", "known_error": "In our tests on 150 semiconductors to which it gave 1 to 4 eV, HSE06 missed the measured gap by 0.3 eV on average, and was up to about 1 eV too narrow in ionic ones."}, "notes": ["HSE06's band edges were sought on its k-mesh, at points where the ground state's bands lie at or near their edges, and where its own levels pointed to a narrower gap. So a place that symmetry doesn't fix is usually taken from those bands, and is only rough.", "In our tests on 16 gaps under 4 eV, HSE06 with the coupling was 0.2 eV narrower than measured on average, and it can be 1 eV narrower in an ionic crystal.", "Coordinates of k are in the reciprocal axes of the conventional cell."], "values": {"band_gap_eV": 1.39, "gap_type": "indirect", "valence_top_at": "Γ", "conduction_bottom_at": "near k = (0, 0, 0.89)", "least_direct_gap_eV": 1.76, "least_direct_gap_at": "Γ", "band_gap_with_spin_orbit_eV": 1.33}, "structure": {"cell": {"a": 5.284, "b": 5.296, "c": 10.629}, "sites": [["Be", "4c", 0, 0.25, 0.1184], ["Ge", "4c", 0, 0.25, 0.6221], ["As", "4a", 0.2182, 0, 0.25], ["P", "4b", 0.25, 0.4777, 0]], "relaxed_in": "r²SCAN", "starting_structure": "a calculated one from the Open Quantum Materials Database"}, "ground_state": {"method": "r²SCAN", "program": "dft", "energy_above_hull_meV_per_atom": 8, "band_gap_eV": 0.97, "magnetic_order": "none"}, "notes_on_the_results": {"notes": ["The gap with spin–orbit coupling is HSE06's, less the 0.06 eV that the coupling takes from the gap in r²SCAN on this structure."]}, "run_times": {"this_property": ["HSE06 single point with band energies (8 atoms, 5×5×5 k-mesh, bands at 3 k-points): 49 s on 16 vCPUs (AMD EPYC).", "r²SCAN+SOC single point with band energies (8 atoms, 96 k-points, with a search for the band edges): 42 s on 16 vCPUs (AMD EPYC).", "Together these used 24 vCPU-minutes.", "Of these, the runs added for a study of the band edges with spin–orbit coupling used 11 vCPU-minutes."]}}